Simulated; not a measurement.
{"series": "the step Ge–Ge + H₂ → Ge–H + H–Ge, at the O vacancy of amorphous GeO₂ in a stack of GeO₂ on Ge(001), by its depth at interface 1, Ge(001) under GeO₂", "what_changes": "its depth, and with it the local bonds and strain, which differ from site to site", "about": "These values are gathered from the members' own records, and the series may have further members that aren't given here. A pair of members is compared in the methods that have both. The methods disagree on it if two put it in opposite orders, each by more than any stated margin, and it's otherwise too close to tell if one is within that margin. Signs are counted likewise. A percentage is null where the mean size is within the margin. Agreement between methods doesn't show that they're right.", "quantities": [{"quantity": "the barrier from the start, in eV", "methods_and_checks": ["Plane-wave PAW DFT, with waves that fade out about a cutoff of 510 eV and end at 561, the one k-point (¼, ¼, ¼) and 0.01 eV of Gaussian smearing. A learned potential proposed each route, and r²SCAN and HSE06 each relaxed its ends and its elastic band, unless a member's note says otherwise. The other hybrids are single points on HSE06's path, and the other functionals on r²SCAN's. Each member has its own lowest route, so the partner atoms can differ, as well as what the series changes. A route has a start and an end. Each is this route's own local minimum, with the reactants or the products side by side, and their lowest form can lie well under it. A site alone was relaxed once from the clean stack's structure, with no search for lower forms. Against 10 measured activation energies of H₂'s reaction with dangling bonds and of the H's loss, with zero-point terms, HSE06 was 0.35 eV off on average (16% of their size). That missed our marks, but beat predicting no change between like cases. The others' mean misses were: HISS 0.36 eV (17%), r²SCAN 0.39 eV (18%). At the Si and Ge of a channel, its barriers counted from H₂ in the gas were on average 0.33 eV too low (21%), and its energies to free an H atom 0.48 eV too high (18%). Some of the measured barriers count from H₂ dissolved in the oxide, which could move that first error by 0.1 eV (6%) either way. Those are all in Si, SiGe, SiC or SiO₂, and no other material's, passivant's or step's energy was checked."], "members": [{"member": "at a depth of 0.6 Å (O181, which was bonded to four O)", "note": "In HSE06 and r²SCAN the step between the relaxed ends differs from its name, as Ge121–O186 also forms and Ge125–O167 also forms. In HSE06 and r²SCAN an atom over 5 Å away moves by over 0.4 Å between the ends, so the energies may include a change in the stack itself.", "HSE06": 1.08, "HISS": 1.3, "r²SCAN": 1.03, "r²SCAN+rVV10": 1.04, "RPBE": 0.79}, {"member": "at a depth of 1.9 Å (O134, which was bonded to four O)", "note": "In HSE06 an atom over 5 Å away moves by over 0.4 Å between the ends, so the energies may include a change in the stack itself.", "HSE06": 2.29, "HISS": 2.55, "r²SCAN": 2.22, "r²SCAN+rVV10": 2.22, "RPBE": 1.95}, {"member": "at a depth of 2.1 Å (O141, which was bonded to four O)", "note": "In HSE06 and r²SCAN an atom over 5 Å away moves by over 0.4 Å between the ends, so the energies may include a change in the stack itself.", "HSE06": 2.63, "HISS": 2.85, "r²SCAN": 2.54, "r²SCAN+rVV10": 2.53, "RPBE": 2.43}, {"member": "at a depth of 5.7 Å (O186, which was bonded to four O)", "note": "In HSE06 and r²SCAN an atom over 5 Å away moves by over 0.4 Å between the ends, so the energies may include a change in the stack itself.", "HSE06": 1.55, "HISS": 1.64, "r²SCAN": 1.54, "r²SCAN+rVV10": 1.54, "RPBE": 1.48}], "agreement": {"margin": 0.05, "all methods": {"on_each_member's_sign": {"agree": 4, "disagree": 0}, "on_each_pair's_order": {"agree": 6, "disagree": 0}}, "HISS against HSE06": {"on_each_member's_sign": {"agree": 4, "disagree": 0}, "on_each_pair's_order": {"agree": 6, "disagree": 0}, "mean_difference": 0.197, "mean_absolute_difference_as_percent_of_the_mean_size": 10.5, "mean_absolute_difference_in_changes_between_members_as_percent_of_their_mean_size": 9.5}, "r²SCAN against HSE06": {"on_each_member's_sign": {"agree": 4, "disagree": 0}, "on_each_pair's_order": {"agree": 6, "disagree": 0}, "mean_difference": -0.055, "mean_absolute_difference_as_percent_of_the_mean_size": 2.9, "mean_absolute_difference_in_changes_between_members_as_percent_of_their_mean_size": 4.8}, "r²SCAN+rVV10 against HSE06": {"on_each_member's_sign": {"agree": 4, "disagree": 0}, "on_each_pair's_order": {"agree": 6, "disagree": 0}, "mean_difference": -0.055, "mean_absolute_difference_as_percent_of_the_mean_size": 2.9, "mean_absolute_difference_in_changes_between_members_as_percent_of_their_mean_size": 5.6}, "RPBE against HSE06": {"on_each_member's_sign": {"agree": 4, "disagree": 0}, "on_each_pair's_order": {"agree": 6, "disagree": 0}, "mean_difference": -0.225, "mean_absolute_difference_as_percent_of_the_mean_size": 11.9, "mean_absolute_difference_in_changes_between_members_as_percent_of_their_mean_size": 16.7}}}, {"quantity": "the reverse barrier, in eV", "methods_and_checks": ["Plane-wave PAW DFT, with waves that fade out about a cutoff of 510 eV and end at 561, the one k-point (¼, ¼, ¼) and 0.01 eV of Gaussian smearing. A learned potential proposed each route, and r²SCAN and HSE06 each relaxed its ends and its elastic band, unless a member's note says otherwise. The other hybrids are single points on HSE06's path, and the other functionals on r²SCAN's. Each member has its own lowest route, so the partner atoms can differ, as well as what the series changes. A route has a start and an end. Each is this route's own local minimum, with the reactants or the products side by side, and their lowest form can lie well under it. A site alone was relaxed once from the clean stack's structure, with no search for lower forms. Against 10 measured activation energies of H₂'s reaction with dangling bonds and of the H's loss, with zero-point terms, HSE06 was 0.35 eV off on average (16% of their size). That missed our marks, but beat predicting no change between like cases. The others' mean misses were: HISS 0.36 eV (17%), r²SCAN 0.39 eV (18%). At the Si and Ge of a channel, its barriers counted from H₂ in the gas were on average 0.33 eV too low (21%), and its energies to free an H atom 0.48 eV too high (18%). Some of the measured barriers count from H₂ dissolved in the oxide, which could move that first error by 0.1 eV (6%) either way. Those are all in Si, SiGe, SiC or SiO₂, and no other material's, passivant's or step's energy was checked."], "members": [{"member": "at a depth of 0.6 Å (O181, which was bonded to four O)", "note": "In HSE06 and r²SCAN the step between the relaxed ends differs from its name, as Ge121–O186 also forms and Ge125–O167 also forms. In HSE06 and r²SCAN an atom over 5 Å away moves by over 0.4 Å between the ends, so the energies may include a change in the stack itself.", "HSE06": 1.87, "HISS": 2.23, "r²SCAN": 1.76, "r²SCAN+rVV10": 1.74, "RPBE": 1.25}, {"member": "at a depth of 1.9 Å (O134, which was bonded to four O)", "note": "In HSE06 an atom over 5 Å away moves by over 0.4 Å between the ends, so the energies may include a change in the stack itself.", "HSE06": 1.86, "HISS": 2.2, "r²SCAN": 1.74, "r²SCAN+rVV10": 1.71, "RPBE": 1.34}, {"member": "at a depth of 2.1 Å (O141, which was bonded to four O)", "note": "In HSE06 and r²SCAN an atom over 5 Å away moves by over 0.4 Å between the ends, so the energies may include a change in the stack itself.", "HSE06": 2.0, "HISS": 2.16, "r²SCAN": 1.96, "r²SCAN+rVV10": 1.97, "RPBE": 1.92}, {"member": "at a depth of 5.7 Å (O186, which was bonded to four O)", "note": "In HSE06 and r²SCAN an atom over 5 Å away moves by over 0.4 Å between the ends, so the energies may include a change in the stack itself.", "HSE06": 2.57, "HISS": 2.92, "r²SCAN": 2.44, "r²SCAN+rVV10": 2.41, "RPBE": 2.1}], "agreement": {"margin": 0.05, "all methods": {"on_each_member's_sign": {"agree": 4, "disagree": 0}, "on_each_pair's_order": {"agree": 3, "disagree": 1, "too_close_to_tell": 2}}, "HISS against HSE06": {"on_each_member's_sign": {"agree": 4, "disagree": 0}, "on_each_pair's_order": {"agree": 3, "disagree": 1, "too_close_to_tell": 2}, "mean_difference": 0.303, "mean_absolute_difference_as_percent_of_the_mean_size": 14.6, "mean_absolute_difference_in_changes_between_members_as_percent_of_their_mean_size": 27.0}, "r²SCAN against HSE06": {"on_each_member's_sign": {"agree": 4, "disagree": 0}, "on_each_pair's_order": {"agree": 5, "disagree": 0, "too_close_to_tell": 1}, "mean_difference": -0.1, "mean_absolute_difference_as_percent_of_the_mean_size": 4.8, "mean_absolute_difference_in_changes_between_members_as_percent_of_their_mean_size": 12.4}, "r²SCAN+rVV10 against HSE06": {"on_each_member's_sign": {"agree": 4, "disagree": 0}, "on_each_pair's_order": {"agree": 5, "disagree": 0, "too_close_to_tell": 1}, "mean_difference": -0.117, "mean_absolute_difference_as_percent_of_the_mean_size": 5.7, "mean_absolute_difference_in_changes_between_members_as_percent_of_their_mean_size": 18.1}, "RPBE against HSE06": {"on_each_member's_sign": {"agree": 4, "disagree": 0}, "on_each_pair's_order": {"agree": 5, "disagree": 0, "too_close_to_tell": 1}, "mean_difference": -0.422, "mean_absolute_difference_as_percent_of_the_mean_size": 20.4, "mean_absolute_difference_in_changes_between_members_as_percent_of_their_mean_size": 73.9}}}, {"quantity": "the reaction energy, in eV", "methods_and_checks": ["Plane-wave PAW DFT, with waves that fade out about a cutoff of 510 eV and end at 561, the one k-point (¼, ¼, ¼) and 0.01 eV of Gaussian smearing. A learned potential proposed each route, and r²SCAN and HSE06 each relaxed its ends and its elastic band, unless a member's note says otherwise. The other hybrids are single points on HSE06's path, and the other functionals on r²SCAN's. Each member has its own lowest route, so the partner atoms can differ, as well as what the series changes. A route has a start and an end. Each is this route's own local minimum, with the reactants or the products side by side, and their lowest form can lie well under it. A site alone was relaxed once from the clean stack's structure, with no search for lower forms. Against 10 measured activation energies of H₂'s reaction with dangling bonds and of the H's loss, with zero-point terms, HSE06 was 0.35 eV off on average (16% of their size). That missed our marks, but beat predicting no change between like cases. The others' mean misses were: HISS 0.36 eV (17%), r²SCAN 0.39 eV (18%). At the Si and Ge of a channel, its barriers counted from H₂ in the gas were on average 0.33 eV too low (21%), and its energies to free an H atom 0.48 eV too high (18%). Some of the measured barriers count from H₂ dissolved in the oxide, which could move that first error by 0.1 eV (6%) either way. Those are all in Si, SiGe, SiC or SiO₂, and no other material's, passivant's or step's energy was checked."], "members": [{"member": "at a depth of 0.6 Å (O181, which was bonded to four O)", "note": "In HSE06 and r²SCAN the step between the relaxed ends differs from its name, as Ge121–O186 also forms and Ge125–O167 also forms. In HSE06 and r²SCAN an atom over 5 Å away moves by over 0.4 Å between the ends, so the energies may include a change in the stack itself.", "HSE06": -0.79, "HISS": -0.93, "r²SCAN": -0.73, "r²SCAN+rVV10": -0.7, "RPBE": -0.46}, {"member": "at a depth of 1.9 Å (O134, which was bonded to four O)", "note": "In HSE06 an atom over 5 Å away moves by over 0.4 Å between the ends, so the energies may include a change in the stack itself.", "HSE06": 0.43, "HISS": 0.35, "r²SCAN": 0.49, "r²SCAN+rVV10": 0.51, "RPBE": 0.61}, {"member": "at a depth of 2.1 Å (O141, which was bonded to four O)", "note": "In HSE06 and r²SCAN an atom over 5 Å away moves by over 0.4 Å between the ends, so the energies may include a change in the stack itself.", "HSE06": 0.63, "HISS": 0.69, "r²SCAN": 0.58, "r²SCAN+rVV10": 0.56, "RPBE": 0.51}, {"member": "at a depth of 5.7 Å (O186, which was bonded to four O)", "note": "In HSE06 and r²SCAN an atom over 5 Å away moves by over 0.4 Å between the ends, so the energies may include a change in the stack itself.", "HSE06": -1.02, "HISS": -1.28, "r²SCAN": -0.9, "r²SCAN+rVV10": -0.86, "RPBE": -0.62}], "agreement": {"margin": 0.05, "all methods": {"on_each_member's_sign": {"agree": 4, "disagree": 0}, "on_each_pair's_order": {"agree": 5, "disagree": 1}}, "HISS against HSE06": {"on_each_member's_sign": {"agree": 4, "disagree": 0}, "on_each_pair's_order": {"agree": 6, "disagree": 0}, "mean_difference": -0.105, "mean_absolute_difference_as_percent_of_the_mean_size": 18.8, "mean_absolute_difference_in_changes_between_members_as_percent_of_their_mean_size": 16.5}, "r²SCAN against HSE06": {"on_each_member's_sign": {"agree": 4, "disagree": 0}, "on_each_pair's_order": {"agree": 6, "disagree": 0}, "mean_difference": 0.0475, "mean_absolute_difference_as_percent_of_the_mean_size": 10.1, "mean_absolute_difference_in_changes_between_members_as_percent_of_their_mean_size": 8.3}, "r²SCAN+rVV10 against HSE06": {"on_each_member's_sign": {"agree": 4, "disagree": 0}, "on_each_pair's_order": {"agree": 5, "disagree": 0, "too_close_to_tell": 1}, "mean_difference": 0.065, "mean_absolute_difference_as_percent_of_the_mean_size": 13.9, "mean_absolute_difference_in_changes_between_members_as_percent_of_their_mean_size": 11.3}, "RPBE against HSE06": {"on_each_member's_sign": {"agree": 4, "disagree": 0}, "on_each_pair's_order": {"agree": 5, "disagree": 1}, "mean_difference": 0.198, "mean_absolute_difference_as_percent_of_the_mean_size": 35.9, "mean_absolute_difference_in_changes_between_members_as_percent_of_their_mean_size": 27.7}}}, {"quantity": "the top's height over the separated reactants, with the site neutral, any molecule in the gas and any carrier at the band edge of Ge, in eV", "methods_and_checks": ["Plane-wave PAW DFT, with waves that fade out about a cutoff of 510 eV and end at 561, the one k-point (¼, ¼, ¼) and 0.01 eV of Gaussian smearing. A learned potential proposed each route, and r²SCAN and HSE06 each relaxed its ends and its elastic band, unless a member's note says otherwise. The other hybrids are single points on HSE06's path, and the other functionals on r²SCAN's. Each member has its own lowest route, so the partner atoms can differ, as well as what the series changes. A route has a start and an end. Each is this route's own local minimum, with the reactants or the products side by side, and their lowest form can lie well under it. A site alone was relaxed once from the clean stack's structure, with no search for lower forms. Against 10 measured activation energies of H₂'s reaction with dangling bonds and of the H's loss, with zero-point terms, HSE06 was 0.35 eV off on average (16% of their size). That missed our marks, but beat predicting no change between like cases. The others' mean misses were: HISS 0.36 eV (17%), r²SCAN 0.39 eV (18%). At the Si and Ge of a channel, its barriers counted from H₂ in the gas were on average 0.33 eV too low (21%), and its energies to free an H atom 0.48 eV too high (18%). Some of the measured barriers count from H₂ dissolved in the oxide, which could move that first error by 0.1 eV (6%) either way. Those are all in Si, SiGe, SiC or SiO₂, and no other material's, passivant's or step's energy was checked."], "members": [{"member": "at a depth of 0.6 Å (O181, which was bonded to four O)", "note": "In HSE06 and r²SCAN the step between the relaxed ends differs from its name, as Ge121–O186 also forms and Ge125–O167 also forms. In HSE06 and r²SCAN an atom over 5 Å away moves by over 0.4 Å between the ends, so the energies may include a change in the stack itself.", "HSE06": 1.33, "HISS": 1.54, "r²SCAN": 1.18, "r²SCAN+rVV10": 1.08, "RPBE": 1.26}, {"member": "at a depth of 1.9 Å (O134, which was bonded to four O)", "note": "In HSE06 an atom over 5 Å away moves by over 0.4 Å between the ends, so the energies may include a change in the stack itself.", "HSE06": 2.52, "HISS": 2.74, "r²SCAN": 2.39, "r²SCAN+rVV10": 2.28, "RPBE": 2.46}, {"member": "at a depth of 2.1 Å (O141, which was bonded to four O)", "note": "In HSE06 and r²SCAN an atom over 5 Å away moves by over 0.4 Å between the ends, so the energies may include a change in the stack itself.", "HSE06": 2.88, "HISS": 3.06, "r²SCAN": 2.72, "r²SCAN+rVV10": 2.61, "RPBE": 2.96}, {"member": "at a depth of 5.7 Å (O186, which was bonded to four O)", "note": "In HSE06 and r²SCAN an atom over 5 Å away moves by over 0.4 Å between the ends, so the energies may include a change in the stack itself.", "HSE06": 1.62, "HISS": 1.68, "r²SCAN": 1.54, "r²SCAN+rVV10": 1.44, "RPBE": 1.75}], "agreement": {"margin": 0.05, "all methods": {"on_each_member's_sign": {"agree": 4, "disagree": 0}, "on_each_pair's_order": {"agree": 6, "disagree": 0}}, "HISS against HSE06": {"on_each_member's_sign": {"agree": 4, "disagree": 0}, "on_each_pair's_order": {"agree": 6, "disagree": 0}, "mean_difference": 0.168, "mean_absolute_difference_as_percent_of_the_mean_size": 8.0, "mean_absolute_difference_in_changes_between_members_as_percent_of_their_mean_size": 9.2}, "r²SCAN against HSE06": {"on_each_member's_sign": {"agree": 4, "disagree": 0}, "on_each_pair's_order": {"agree": 6, "disagree": 0}, "mean_difference": -0.13, "mean_absolute_difference_as_percent_of_the_mean_size": 6.2, "mean_absolute_difference_in_changes_between_members_as_percent_of_their_mean_size": 4.7}, "r²SCAN+rVV10 against HSE06": {"on_each_member's_sign": {"agree": 4, "disagree": 0}, "on_each_pair's_order": {"agree": 6, "disagree": 0}, "mean_difference": -0.235, "mean_absolute_difference_as_percent_of_the_mean_size": 11.3, "mean_absolute_difference_in_changes_between_members_as_percent_of_their_mean_size": 5.0}, "RPBE against HSE06": {"on_each_member's_sign": {"agree": 4, "disagree": 0}, "on_each_pair's_order": {"agree": 6, "disagree": 0}, "mean_difference": 0.02, "mean_absolute_difference_as_percent_of_the_mean_size": 4.1, "mean_absolute_difference_in_changes_between_members_as_percent_of_their_mean_size": 13.3}}}]}